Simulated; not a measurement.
{"fragment": "CHCO", "formula": "C2HO", "face": "Ir(111)", "about": "Part of a network of reactions for the thermal atomic layer deposition of Ir on itself. The slab was cut from the crystal at rev-vdW-DF2's lattice (a = 3.859 Å), and is 11.1 Å thick, with its lowest 67% of atoms held. In rev-vdW-DF2's tests of this slab with Cl, CO and an adatom, a finer k-mesh than the energies' moved an energy of adsorption by up to 0.02 eV (1.0%), a wider cell (where the site was the same) by 0.05 eV (2.3%), and more held layers by 0.06 eV (2.9%), where the percentages are of those energies' mean size.", "method": "Plane-wave PAW DFT. rev-vdW-DF2 made the structures and vibrations, from starts that learned potentials proposed, and r²SCAN+rVV10, optB88-vdW and RPBE are single points on those structures. optB88-vdW is close kin to rev-vdW-DF2, so their agreement shows little, and RPBE has no dispersion, so it binds large fragments too weakly. A star marks what is adsorbed. Each fragment is alone in its cell on a clean face, where a film that grows is crowded and rough. Energies are electronic, with no zero-point energy unless they say so. The slab is Ir96, with its lowest 64 atoms held, in a cell of 1.03 nm² by 27.5 Å, with a dipole correction. Its k-mesh is 2×2 shifted for structures and 3×3 shifted for energies, which are extrapolated from a Gaussian smearing of 0.2 eV. Each energy had a search for lower electronic states. rev-vdW-DF2's also tested for a magnet, and the other methods have spin only where it found one. Free molecules and solids were relaxed in rev-vdW-DF2 too, in cells and meshes of their own, and each method has one cutoff for them and the slab. Atoms count as bonded within 1.22 times the sum of their covalent radii plus 0.1 Å, and hollows of different stacking aren't told apart. Wavenumbers are with the slab held still, so by the reduced mass the stretch of a bond to one of its atoms is too low, by up to about half where that atom is much the lighter.", "search": "The learned potential PET-MAD relaxed 48 starts, which were made by docking it at random sites. It then tried 32 changes to the lowest. Another learned potential relaxed 96 more starts. DFT relaxed 3 of the proposed structures.", "known_errors": ["Against 9 binding energies of H, O and small molecules on Ru, Rh and Ir, derived from measurements, the mean absolute error was 0.33 eV (29% of the mean size) in rev-vdW-DF2, 0.49 (43%) in r²SCAN+rVV10, 0.33 (29%) in optB88-vdW and 0.29 (25%) in RPBE. In rev-vdW-DF2, all of them were too strong. RPBE's error is mostly that of NH₃ and two alkanes, which it binds too weakly or not at all. In rev-vdW-DF2, 7 differences between them of over 0.2 eV (0.61 on average) were 25% off, and 100% had the right sign. So rev-vdW-DF2 missed our pass mark (0.2 eV and 25%, with differences under 50% off and 85% right in sign). Trends between faces are barely tested. No measured case had a halogen, a precursor or a large ligand, or was on Mo or a compound.", "A random 75 early fragments were searched again, about three times as hard and from another seed. In rev-vdW-DF2 that found a state over 0.1 eV lower (3% of a mean formation energy) in 6 of them, by at most 0.8 eV. The larger ones among them had had about 50 to 65 starts on PET-MAD, where later ones have 112."], "formation_energy_eV": {"reaction": "2 CH4(g) + H2O(g) → CHCO* + 4.5 H2(g)", "rev-vdW-DF2": 2.29, "r²SCAN+rVV10": 2.55, "optB88-vdW": 2.28, "RPBE": 3.11, "range": "0.83 eV, 32% of their mean size (0.27 eV without RPBE)", "signs": "agree"}, "in_rev-vdW-DF2": {"bonded": "C to 2 Ir; C to 1 Ir", "bonds_to_the_slab_Å": {"C1–Ir(s)": [2.08, 2.09], "C3–Ir(s)": [2.08]}, "own_bonds_Å": {"C1–H2": 1.1, "C1–C3": 1.47, "C3–O4": 1.2}, "bader_charge_e": -0.32, "bader_charges_e": {"C1": -0.24, "H2": 0.08, "C3": 0.88, "O4": -1.04}, "work_function_eV": {"clean": 5.75, "with_it": 5.93}, "d_band_centre_of_the_bonded_atoms_when_clean_eV": -2.13, "largest_move_of_a_slab_atom_Å": 0.1, "wavenumbers_cm-1": "67 168 251 343 448 540 645 777 913 1070 1708 2985", "poses_and_their_eV_above_it_on_the_structures_mesh": [["C to 2 Ir; C to 1 Ir", 0.0], ["C to 2 Ir; C to 1 Ir", 0.03], ["C to 2 Ir (×2); O to 1 Ir", 0.38]], "structure_Å": "C1 0.00 0.00 1.65; H2 0.00 -0.73 2.48; C3 0.01 1.43 1.98; O4 0.04 2.04 3.02; Ir(s) 1.37 -0.17 0.10; Ir(s) -1.38 -0.16 0.10; Ir(s) -0.01 2.28 0.08"}, "run_times": ["a search for a fragment's poses with the learned potential PET-MAD (100 atoms): 321 s on 16 vCPUs (AMD EPYC).", "relaxations with a learned potential, and not DFT (100 atoms): 12 s on one shared H100.", "rev-vdW-DF2 relaxation of a slab, 4 runs (96 to 100 atoms): 58 to 194 s each on 16 vCPUs (AMD EPYC).", "rev-vdW-DF2 single point on a slab, with a search for lower electronic states, 3 runs (96 to 100 atoms): 30 to 457 s each on 16 vCPUs (AMD EPYC).", "r²SCAN+rVV10 single point on a slab, with a search for lower electronic states, 2 runs (96 to 100 atoms): 206 to 234 s each on 16 vCPUs (AMD EPYC).", "optB88-vdW single point on a slab, with a search for lower electronic states, 2 runs (96 to 100 atoms): 52 to 67 s each on 16 vCPUs (AMD EPYC).", "RPBE single point on a slab, with a search for lower electronic states, 2 runs (96 to 100 atoms): 39 to 65 s each on 16 vCPUs (AMD EPYC).", "rev-vdW-DF2 force constants of an adsorbate by finite differences in the DFT code (100 atoms): 496 s on 16 vCPUs (AMD EPYC)."]}